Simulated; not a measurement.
{"formula": "NaCaCl3", "space_group": "R-3", "property": "relaxed structure and formation energy", "method": {"name": "r²SCAN+rVV10", "program": "dft"}, "notes": ["A learned potential took the relaxation's first steps, and DFT finished it. No distortion of lower symmetry was looked for, except any that an order of spins or orbitals brings, so the crystal may be unstable against one.", "The hull is built from a list of measured and predicted phases of these elements, in the same method. Most of those were relaxed by a learned potential and then loosely by DFT, which in a few left the potential's cell as it was.", "The formation energy is relative to bcc Na, fcc Ca and Cl₂ molecules.", "The gap of a halide in r²SCAN+rVV10 is typically 25 to 35% too narrow, by our tests."], "structure": {"cell": {"a": 6.941, "c": 18.598}, "sites": [["Na", "6c", 0, 0, 0.1467], ["Ca", "6c", 0, 0, 0.3461], ["Cl", "18f", 0.0094, 0.3092, 0.2509]], "relaxed_in": "r²SCAN+rVV10", "before_relaxation": {"source": "a calculated one, made by putting other elements into a structure from the Materials Project or the Crystallography Open Database and relaxing it with the learned potential PET-OMat", "space_group": "R-3", "cell": {"a": 7.051, "c": 19.115}, "sites": [["Na", "6c", 0, 0, 0.146], ["Ca", "6c", 0, 0, 0.3453], ["Cl", "18f", 0.0125, 0.3099, 0.2523]]}}, "values": {"formation_energy_eV_per_atom": -2.532, "energy_above_hull_meV_per_atom": 12, "cohesive_energy_eV_per_atom": 3.99, "band_gap_eV": 6.27, "gap_is_direct": true, "least_direct_gap_eV": 6.27, "density_g_per_cm3": 2.18, "volume_Å3_per_atom": 25.86, "magnetic_order": "none", "dimensions_of_bonding": 3, "is_polar": false, "nearest_neighbours_Å": {"Ca–Cl": 2.7, "Na–Cl": 2.74}, "neighbours": {"Na": "6 Cl (3 at 2.74 and 3 at 2.87 Å) [NaCl₆ octahedron, angles 79 to 102°]", "Ca": "6 Cl (3 at 2.70 and 3 at 2.76 Å) [CaCl₆ octahedron, angles 83 to 99°]", "Cl": "2 Ca at 2.70 and 2.76 Å and 2 Na at 2.74 and 2.87 Å"}, "shortest_distances_of_other_pairs_Å": {"Na–Ca": 3.71}, "lowest_mixture_of_other_formulas": [{"formula": "CaCl2", "space_group": "Pbca", "share_of_atoms": 0.6, "formation_energy_eV_per_atom": -2.808, "structure_is_by_analogy": true}, {"formula": "NaCl", "space_group": "Fm-3m", "share_of_atoms": 0.4, "formation_energy_eV_per_atom": -2.147, "structure_is_from": "the Materials Project"}], "energy_above_that_mixture_meV_per_atom": 12}, "notes_on_the_results": {"notes": ["Through its 6 Cl, Na shares a face with 1 Ca, edges with 3 Na, and corners with 9 Ca. Through its 6 Cl, Ca shares a face with 1 Na, edges with 3 Ca, and corners with 9 Na.", "The CaCl₂ in the mixture lies 10 meV per atom below a measured form, which is in space group Pnnm (COD 1011280).", "Another structure of this formula, one built by analogy with a form of RbCaCl₃, in space group R3c, lies 2 meV per atom above the crystal, which counts as a tie, and has nearly the same volume.", "No moments survive from a start with parallel spins.", "The band gap is direct, at Γ."], "on_the_method": {"known_error": "On compounds with a large volume per atom in our tests, it missed measured formation enthalpies by 0.06 eV per atom and volumes by 1.7% on average. Its competing phases and elements may have used any of our builds. Put on one zero, their energies agreed within 0.13 meV per atom in nine of ten, but about one magnetic run in fifty ended in another state."}}, "run_times": {"relaxation_and_ground_state": ["The learned potential PET-MAD, first guess at the structure, which DFT may not use (10 atoms): 12 s on 4 vCPUs (Intel Xeon).", "r²SCAN+rVV10 single point, 2 runs (10 atoms): 6 s (162 k-points) and 13 s (50 k-points, spin-polarised) on 4 vCPUs (Intel Xeon).", "r²SCAN+rVV10 relaxation (10 atoms, 50 k-points, 5 steps): 5 s on 16 vCPUs (AMD EPYC).", "r²SCAN+rVV10 single point with band energies, 2 runs (10 atoms, 50 k-points): 7 s (bands at 40 k-points) and 8 s (bands at 3 k-points) on 4 vCPUs.", "Together these used 4.4 vCPU-minutes."]}}